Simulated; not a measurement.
{"title": "Selective deposition: the packing of a layer of thiophene on bare Mo(110)", "series": [{"series": "Selective deposition: a layer of thiophene on each surface", "what_changes": "the surface"}, {"series": "Selective deposition: a layer of each inhibitor on bare Mo(110)", "what_changes": "the inhibitor"}], "layer": "a layer of C₄H₄S from thiophene, held by S–Mo and C–Mo bonds", "equation": "thiophene → C₄H₄S*", "notation": "A star marks what is bound to the surface.", "method": {"slab": "The slab was cut from the bulk crystal, with 4 atomic layers. The lowest 2 are held at the bulk's places. Its pattern was then repeated in a wider cell. For this record DFT relaxed all but the 44 held atoms of the slab's 88 (Mo₈₈), in a periodic cell of 12.96 by 13.34 Å at 117° (1.54 nm²) that is 25 Å high.", "dft": "Plane-wave PAW DFT, with a cutoff of 510 eV (around which the plane waves fade out), a 2×2 mesh of k-points shifted from Γ by 0.5 and 0.5 of a step, Gaussian smearing of 0.2 eV and a dipole correction. Each gas is one molecule in a box, at the same cutoff. Structures were converged on r²SCAN+rVV10's own forces, nearly always to 0.04 eV/Å, and to 0.1 unless a doubt says otherwise, by our optimiser, in which a learned potential only chooses the next point. Each energy is then a single point with a search for lower electronic states, magnetic ones included. The values in optB88-vdW, rev-vdW-DF2 and RPBE are such single points on r²SCAN+rVV10's structures, and not those methods' own minima or saddles. RPBE has no dispersion term, so can put a state that dispersion binds, as it does a large adsorbed molecule, far too high.", "form": "Its form is the product of a first reaction on the clean face: scission of its C–S bond. Our rule on r²SCAN+rVV10's rates picked it as the likeliest to last, of the forms that were calculated.", "search": "Molecules were added one at a time, from 501 starts in all, which the potential PET-MAD (PET-MAD-S 1.6, learned from r²SCAN without spin), with D3(BJ) added, relaxed and ranked. The molecules could change their sites, and evenly spaced starts were tried too. The best were also annealed from 450 K with a second learned potential. At each listed coverage DFT took a few steps from the best few of each search, and relaxed the lowest. A lower packing may exist."}, "known_errors": ["This method's transition states missed our check against measurements: r²SCAN+rVV10 put 18 of 19, mostly of small molecules on silicon and metals, lower against the gas than experiments do, and was off by 0.38 eV on average (76% of their mean size, or 3.7 decades in a rate at 250 °C), and rev-vdW-DF2 by 0.30 eV (59%). A second check judged r²SCAN+rVV10's mean errors by pass marks that we fixed beforehand. Its measurements are mostly of small molecules, and its desorptions mostly of weakly bound ones, near 200 K. The 55 free-energy barriers to desorption from metals were 22% off, mostly too high, which passes, but is no better than guessing one value for all (rev-vdW-DF2 was 30% off, mostly too low, and misses). Without Au and Ag r²SCAN+rVV10's error is 32%, which would miss. The 31 on bare oxides and graphite were 18% off, which passes (rev-vdW-DF2 was 29% off, and misses). The 20 prefactors of desorption were 1.5 decades off, mostly too high, which only just passes, but is no better than guessing one value for all. The 16 free-energy barriers to a first reaction on metals were 26% off, mostly too low, which misses (rev-vdW-DF2 was 26% off, mostly too low, and misses). The 14 free-energy barriers to a layer's decomposition on metals were 51% off, mostly too high, which misses, and is no better than guessing one value for all (rev-vdW-DF2 was 50% off, and misses). The worst was four times too high, in a perfect layer that left its fragments no free site, and 3 more layers gave no value. The 10 chances that a precursor reacts at a collision were 4.2 decades off, too high in 8, which misses, and is no better than guessing one value for all (rev-vdW-DF2 was 4.0 decades off, too high in 8, and misses). About half of those references are our estimates from the dose that saturates a face, whereas the calculation is for its best site. The 12 chances that H₂ or CH₄ reacts at a collision with a metal were 1.6 decades off, too high in 12, which passes (rev-vdW-DF2 was 1.0 decades off, too high in 10, and passes). The 43 full layers' densities were 27% off, which misses. On metals the outcome was right for 42 of 43 molecules that react on heating, and 18 of 27 that leave whole, which misses. Another 5 of its slowest cases hadn't ended. No rate was checked for a precursor of Mo, Ru or Hf, on a native oxide, or for any precursor on a layer.", "Of 30 random early layers that were searched again, twice as hard and from another seed, 28 (nine on conductors) were compared in r²SCAN+rVV10, as the other two had since been given another form. The full layer's count changed in 10 (36%), by one molecule in seven and by two in three, so its density is rough. At the same coverage the mean energy of adding moved by 0.05 eV on average (4% of its mean size), either way. The first molecule's moved by over 0.1 eV in five, and by 0.69 eV (32%) at most.", "Every molecule takes one form, that of the first on the clean face, and counts only if it lies about as close to the face as that. Later reactions, such as further bonds to the face or cross-links, are left out, as are the barriers to adding each molecule. The cell holds a whole number of molecules, so the density comes in steps of 0.65 per nm². A real layer has disorder and gaps that so small a cell can't show.", "Energies are electronic ones, extrapolated to no smearing, with no zero-point, thermal or entropy terms and no spin–orbit coupling. They hold for this slab and coverage, and the slab's size wasn't varied for this case.", "These are calculated steps on ideal slabs, and no forecast of whether or where a film grows, even where the methods agree. A rule that we built on such steps called 22 of 50 published cases of selective deposition rightly (44%), where always saying “no selectivity” gets 25."], "coverages": {"about": "An energy of adding is the equation's, for each molecule that was added since the row before, and is negative where that is favourable. Heights are those of each molecule's top atom above the clean face's four highest heavy atoms. The hidden share and the widest opening (a circle's diameter) are of the molecules' van der Waals spheres, seen from straight above. The spacing is the mean distance to the nearest molecule's foot. Charges are Bader's, for each molecule's largest fragment. All but the energies are r²SCAN+rVV10's.", "in_order": [{"molecules": 0, "per_nm2": 0.0, "dipole_e_Å": 0.1, "work_function_eV": 4.76}, {"molecules": 1, "per_nm2": 0.7, "energy_of_adding_eV": {"r²SCAN+rVV10": -4.49, "rev-vdW-DF2": -4.17, "optB88-vdW": -3.99, "RPBE": -2.62}, "bonds_to_the_face": {"C–Mo": {"for_each_molecule": 7.0, "mean_Å": 2.32}, "S–Mo": {"for_each_molecule": 3.0, "mean_Å": 2.5}}, "heights_Å": [2.9], "spacing_Å": 13.0, "hidden_share": 0.21, "widest_opening_Å": 9.1, "charge_e": -1.62, "dipole_e_Å": 0.44, "work_function_eV": 4.36}, {"molecules": 2, "per_nm2": 1.3, "bonds_to_the_face": {"C–Mo": {"for_each_molecule": 7.5, "mean_Å": 2.33}, "S–Mo": {"for_each_molecule": 3.0, "mean_Å": 2.56}}, "heights_Å": [2.9, 3.1], "spacing_Å": 7.2, "hidden_share": 0.43, "widest_opening_Å": 7.9, "charge_e": -1.78, "dipole_e_Å": 0.71, "work_function_eV": 4.03}, {"molecules": 3, "per_nm2": 2.0, "bonds_to_the_face": {"C–Mo": {"for_each_molecule": 8.0, "mean_Å": 2.36}, "S–Mo": {"for_each_molecule": 3.0, "mean_Å": 2.54}}, "heights_Å": [2.9, 2.9, 3.1], "spacing_Å": 6.3, "hidden_share": 0.64, "widest_opening_Å": 3.1, "charge_e": -1.79, "dipole_e_Å": 0.88, "work_function_eV": 3.81}, {"molecules": 4, "per_nm2": 2.6, "is": "the full layer", "bonds_to_the_face": {"C–Mo": {"for_each_molecule": 7.0, "mean_Å": 2.32}, "S–Mo": {"for_each_molecule": 2.0, "mean_Å": 2.46}}, "heights_Å": [2.9, 2.9, 3.0, 3.0], "spacing_Å": 5.6, "hidden_share": 0.85, "widest_opening_Å": 1.5, "charge_e": -1.7, "dipole_e_Å": 0.91, "work_function_eV": 3.76}]}, "full_layer": {"criterion": "By our own criterion the layer is full once further molecules would each gain over 2.0 eV less than the first, on average. That is, roughly and within bounds of our own, how much more weakly a molecule could bind and still be taken up and stay at 200 °C.", "molecules": 4, "per_nm2": 2.6, "count_by_each_method_among_the_listed_coverages": {"r²SCAN+rVV10": 4, "rev-vdW-DF2": 4, "optB88-vdW": 4, "RPBE": 4}}, "values": [{"quantity": "the energy of adding the first molecule", "eV": {"r²SCAN+rVV10": -4.49, "rev-vdW-DF2": -4.17, "optB88-vdW": -3.99, "RPBE": -2.62}, "agreement": "The slab's 3 methods with dispersion agree on the sign, and span 0.50 eV, or 11% of r²SCAN+rVV10's value. RPBE, without dispersion, has the same sign as r²SCAN+rVV10."}, {"quantity": "the mean energy of adding a molecule, up to the full layer", "eV": {"r²SCAN+rVV10": -4.4, "rev-vdW-DF2": -4.07, "optB88-vdW": -3.9, "RPBE": -2.43}, "agreement": "The slab's 3 methods with dispersion agree on the sign, and span 0.50 eV, or 11% of r²SCAN+rVV10's value. RPBE, without dispersion, has the same sign as r²SCAN+rVV10."}], "notes": ["On a 3×3 mesh of k-points, r²SCAN+rVV10 moves the first molecule's energy by -0.01 eV (0%).", "On a 3×3 mesh of k-points, r²SCAN+rVV10 moves the full layer's mean energy by +0.02 eV (0%)."], "structure": {"about": "The full layer as r²SCAN+rVV10 relaxed it, in Å, without the hydrogens on carbon. The vacuum lies along +z.", "cell_in_the_plane": [[12.96, 0.0], [-6.1, 11.86]], "molecules": ["C -1.64 2.20 14.87; C -1.81 3.63 14.73; C -0.70 4.63 14.65; S 1.02 4.04 14.70; C -0.65 1.48 14.16", "C -3.40 9.54 14.88; C -3.74 10.92 14.99; C -2.90 12.07 14.86; S -1.15 11.83 14.66; C -2.29 9.01 14.13", "C 6.13 3.61 14.88; C 5.79 4.99 14.99; C 6.63 6.14 14.86; S 8.39 5.90 14.66; C 7.24 3.07 14.13", "C 1.79 8.13 14.87; C 1.62 9.56 14.73; C 2.73 10.56 14.65; S 4.45 9.97 14.70; C 2.78 7.41 14.16"], "atoms_of_the_face_that_they_are_bonded_to": "Mo 6.12 6.42 12.68; Mo 4.10 11.27 12.72; Mo 3.90 8.56 12.67; Mo 3.41 5.94 12.60; Mo 8.00 1.64 12.60; Mo 1.57 10.73 12.63; Mo 1.12 8.06 12.72; Mo 0.67 5.33 12.72; Mo 5.63 3.76 12.68; Mo 5.38 1.06 12.58; Mo -1.14 10.25 12.71; Mo -1.53 7.58 12.60; Mo -1.86 4.79 12.63; Mo 2.69 0.49 12.68; Mo -3.90 9.69 12.68; Mo 8.81 6.99 12.58; Mo 8.39 4.31 12.71; Mo 0.47 2.63 12.67; Mo -0.03 0.01 12.60; Mo 10.65 2.12 12.72"}, "notes_on_the_results": {"doubts": ["With one more molecule, other bonds changed as DFT relaxed it, so a denser layer of further products may form."]}, "run_times": ["search for a layer's packing with the learned potential PET-MAD and D3(BJ), 6 runs (97 to 142 atoms): 242 to 476 s each on 32 vCPUs (Intel Xeon).", "r²SCAN+rVV10 relaxation, with the learned potential PET-MAD choosing the steps, 6 runs (88 to 133 atoms): 90 to 650 s each on 16 vCPUs (AMD EPYC, Intel Xeon).", "r²SCAN+rVV10 single point, with a search for lower electronic states, 11 runs (88 to 133 atoms): 691 to 2,720 s each on 16 vCPUs (AMD EPYC, Intel Xeon).", "anneals by molecular dynamics, and relaxations with a learned potential, and not DFT, 5 runs (97 to 133 atoms): 61 to 205 s each on one shared H100.", "r²SCAN+rVV10 start of a relaxation, with the learned potential PET-MAD choosing the steps, 22 runs (97 to 133 atoms): 144 to 1,336 s each on 16 vCPUs (AMD EPYC, Intel Xeon).", "r²SCAN+rVV10 relaxation of a molecule in the DFT code, with the learned potential PET-MAD choosing the steps (9 atoms): 26 s on 8 vCPUs (AMD EPYC).", "r²SCAN+rVV10 single point of a molecule in the DFT code, with a search for lower electronic states (9 atoms): 45 s on 8 vCPUs (AMD EPYC).", "search for a layer's weakest molecule with the learned potential PET-MAD and D3(BJ) (124 atoms): 64 s on 16 vCPUs (AMD EPYC).", "rev-vdW-DF2 single point, with a search for lower electronic states, 6 runs (88 to 124 atoms): 443 to 1,675 s each on 16 vCPUs (AMD EPYC, Intel Xeon).", "optB88-vdW single point, with a search for lower electronic states, 6 runs (88 to 124 atoms): 415 to 1,989 s each on 16 vCPUs (AMD EPYC, Intel Xeon).", "RPBE single point, with a search for lower electronic states, 6 runs (88 to 124 atoms): 403 to 2,034 s each on 16 vCPUs (AMD EPYC, Intel Xeon).", "rev-vdW-DF2 single point of a molecule in the DFT code, with a search for lower electronic states (9 atoms): 33 s on 8 vCPUs (AMD EPYC).", "optB88-vdW single point of a molecule in the DFT code, with a search for lower electronic states (9 atoms): 29 s on 8 vCPUs (AMD EPYC).", "RPBE single point of a molecule in the DFT code, with a search for lower electronic states (9 atoms): 15 s on 8 vCPUs (AMD EPYC).", "r²SCAN+rVV10 single point, with a search for lower electronic states, 2 runs (97 to 124 atoms): 569 to 1,776 s each on 32 vCPUs (AMD EPYC, Intel Xeon)."]}